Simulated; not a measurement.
{"material": "amorphous Si₇₄H₂₆ at 1.964 g/cm³", "family": "covalent amorphous films", "design": {"base": "Si", "second": "H", "second_percent": 26, "third": null, "third_percent": 0, "fourth": null, "fourth_percent": 0, "packing": 89}, "nominal_atomic_percent": {"H": 26.0, "Si": 74.0}, "method": "One cell of this glass, which learned potentials quenched from the melt and DFT then relaxed. One cell's values scatter about the glass's. Springs hindered gas molecules from forming while it was hot, and where there is Si they also hinder any O from bonding to C or H. The density is an input. So fast a quench leaves far more dangling bonds than a real film has, and the composition may really crystallise or unmix. VASP then calculated the cells in r²SCAN+rVV10 at one k-point, without spin. A cell counts as relaxed if no force is over 0.15 eV/Å. A learned potential proposes how the ions follow a strain or a field, and directions in which it slides are pinned. That can leave one cell's modulus a fifth too high. The moduli are Voigt's averages, an upper bound. Neighbours are counted within 0.4 Å of the sum of their covalent radii but not across four-membered rings, and their means are over the atoms other than hydrogen. The mean bond length averages each kind of bond's median, and leaves out bonds to hydrogen. The formation energy is from the elements' crystals and molecules, whose runs had their own cutoff and k-meshes, with no correction. The electrons' responses are plain r²SCAN's. The spectrum is of independent electrons on a finer mesh, with the empty bands raised by HSE06's shift. The index is at 633 nm, from ε∞ in a finite field, with that spectrum's dispersion. A defect's absorption can pull a cell's index below √ε∞.", "check_against_measurements": {"summary": "Against measurements on deposited films, at their measured densities, this method's mean error, and its root-mean-square error in a change, were: Young's modulus 15% high and 31% (9 cases, and 4 with no value); index 31% high and 76% (10 cases, and 7 with no value); dielectric constant κ 4% low and 23% (13 cases, and 1 with no value). Over amorphous materials of all sorts, they were 1% high and 2% for 50 bond lengths, and 1% high and 13% for 53 coordination numbers. The index did no better than predicting no change. No formation energy or thermal conductivity was compared.", "properties": {"Young's modulus": {"bar": "missed, with an error in a change of 31%, against a bar of 22% and 143% for predicting no change", "least_change_taken_as_resolved": "37%"}, "dielectric constant κ": {"bar": "missed, with an error in a change of 23%, against a bar of 15% and 40% for predicting no change", "least_change_taken_as_resolved": "27%"}, "mean bond length": {"bar": "missed, with an error in a change of 2.7% among films, against a bar of 2% and 22% for predicting no change", "least_change_taken_as_resolved": "4%"}, "mean coordination number": {"bar": "missed, with an error in a change of 13% (15% among films), against a bar of 10% and 69% for predicting no change", "least_change_taken_as_resolved": "17%"}}, "failed": {"refractive index": "an error in a change of 76%, against a bar of 3.5% and 18% for predicting no change"}}, "atoms_in_the_cell": {"H": 32, "Si": 91}, "density_g_per_cm3": 1.964, "youngs_modulus_gpa": 74.642, "mean_coordination": 3.934, "mean_bond_length_angstrom": 2.351, "formation_energy_ev_per_atom": 0.234, "pressure_gpa": 0.618, "bulk_modulus_gpa": 46.569, "shear_modulus_gpa": 30.272, "failures": [], "structure_from_the_learned_potential": {"cubic_cell_side_angstrom": 12.982, "positions_angstrom": {"H": [[3.587, 1.279, 9.279], [8.366, 3.7, 8.629], [1.941, 7.949, 7.916], [9.122, 6.61, 11.743], [12.463, 5.023, 8.198], [8.044, 4.97, 7.286], [2.676, 10.808, 6.666], [4.013, 12.61, 7.553], [2.126, 3.367, 9.158], [4.637, 6.726, 5.922], [7.78, 5.141, 10.351], [5.759, 8.351, 9.908], [6.773, 0.968, 4.815], [5.62, 3.006, 8.753], [1.045, 12.354, 5.807], [2.864, 4.098, 11.502], [3.411, 7.615, 12.674], [3.173, 11.891, 9.534], [6.689, 3.494, 10.628], [3.494, 2.626, 2.322], [5.407, 12.735, 9.522], [5.108, 6.452, 11.679], [6.803, 10.601, 8.604], [8.253, 8.926, 6.684], [2.861, 9.469, 9.937], [5.506, 11.369, 11.682], [3.85, 9.085, 4.827], [7.099, 5.442, 12.457], [6.98, 1.67, 2.624], [11.385, 9.027, 8.822], [5.56, 9.927, 5.652], [8.868, 1.636, 5.041]], "Si": [[3.916, 4.017, 5.567], [12.636, 4.864, 10.591], [9.972, 0.141, 11.272], [0.729, 3.644, 0.914], [10.088, 4.98, 0.667], [11.089, 10.551, 1.564], [10.263, 5.046, 4.471], [7.186, 5.977, 6.598], [8.983, 6.986, 1.278], [11.184, 1.221, 9.588], [0.579, 7.556, 7.438], [0.463, 0.736, 9.374], [10.694, 3.773, 6.352], [9.99, 0.575, 7.675], [5.388, 1.986, 0.036], [7.247, 8.315, 9.769], [10.062, 1.474, 2.402], [12.238, 6.934, 9.465], [1.321, 2.59, 8.172], [2.591, 1.168, 2.944], [1.467, 9.896, 10.263], [12.001, 10.304, 12.393], [10.82, 10.122, 5.57], [0.834, 5.862, 5.808], [2.543, 5.302, 4.227], [11.355, 11.784, 4.018], [12.298, 5.188, 12.872], [10.828, 3.474, 10.154], [7.901, 10.436, 3.677], [6.025, 2.298, 7.502], [0.907, 9.134, 3.694], [2.882, 11.673, 0.465], [6.584, 11.004, 5.521], [4.237, 10.63, 2.127], [4.869, 5.706, 7.028], [9.488, 3.32, 12.125], [3.568, 6.784, 2.703], [12.887, 4.111, 7.087], [9.678, 4.357, 8.342], [8.152, 9.732, 11.371], [11.208, 10.5, 9.009], [8.461, 6.45, 10.425], [6.968, 11.692, 11.682], [0.392, 7.197, 0.294], [6.084, 6.477, 12.794], [0.106, 11.095, 2.711], [12.64, 7.579, 2.495], [4.469, 12.792, 3.068], [9.835, 11.246, 7.371], [4.358, 0.821, 6.732], [8.475, 6.562, 4.72], [7.399, 8.395, 0.245], [2.716, 4.423, 12.953], [1.037, 1.993, 4.442], [3.246, 8.968, 3.474], [1.12, 11.367, 11.982], [3.641, 0.537, 12.172], [10.238, 10.839, 11.066], [11.768, 1.072, 4.092], [4.028, 0.04, 9.962], [1.222, 11.126, 6.635], [7.694, 5.595, 2.755], [7.782, 0.565, 10.559], [7.472, 11.973, 0.962], [10.495, 8.422, 2.361], [12.408, 5.741, 3.946], [7.696, 0.722, 8.214], [5.627, 0.029, 5.011], [1.323, 0.71, 11.539], [0.037, 1.49, 0.304], [7.524, 11.438, 7.591], [0.405, 11.403, 8.774], [0.028, 9.302, 5.902], [6.199, 3.813, 5.611], [9.401, 3.852, 2.629], [10.213, 1.666, 5.691], [9.35, 8.741, 4.343], [0.838, 4.012, 3.24], [9.355, 12.044, 2.45], [6.527, 10.007, 1.786], [2.568, 2.21, 6.273], [4.396, 3.625, 1.315], [9.989, 6.661, 8.67], [8.168, 7.85, 7.717], [10.658, 1.468, 0.115], [2.616, 6.684, 0.543], [12.906, 8.399, 11.281], [7.234, 2.555, 11.638], [5.487, 5.629, 1.934], [1.217, 12.871, 1.642], [6.19, 0.729, 1.777]]}}, "structure_relaxed_by_dft": {"cubic_cell_side_angstrom": 12.982, "positions_angstrom": {"H": [[3.723, 1.357, 9.284], [8.391, 3.691, 8.589], [1.962, 7.964, 7.945], [9.25, 6.638, 11.773], [12.477, 5.011, 8.182], [7.793, 5.007, 7.44], [2.66, 10.88, 6.602], [4.03, 12.626, 7.573], [2.178, 3.383, 9.121], [4.648, 6.718, 5.474], [7.876, 5.114, 10.452], [5.793, 8.351, 10.023], [6.817, 0.792, 4.84], [5.653, 3.149, 8.584], [0.941, 12.361, 5.774], [2.84, 4.07, 11.468], [3.406, 7.63, 12.66], [3.067, 12.012, 9.51], [6.642, 3.514, 10.621], [3.139, 2.33, 2.121], [5.395, 12.604, 9.512], [5.139, 6.405, 11.723], [6.851, 10.633, 8.65], [8.324, 9.014, 6.82], [2.849, 9.464, 9.95], [5.527, 11.371, 11.702], [3.847, 9.081, 4.84], [7.162, 5.418, 12.53], [6.987, 1.685, 2.671], [11.427, 9.056, 8.807], [5.617, 9.771, 5.733], [8.849, 1.616, 5.041]], "Si": [[3.977, 3.903, 5.387], [12.772, 4.83, 10.601], [9.977, 0.148, 11.237], [0.674, 3.651, 0.922], [10.078, 4.986, 0.674], [11.062, 10.569, 1.64], [10.231, 5.074, 4.501], [7.1, 6.076, 6.692], [8.97, 6.96, 1.358], [11.213, 1.263, 9.588], [0.596, 7.545, 7.488], [0.488, 0.758, 9.373], [10.705, 3.769, 6.348], [9.997, 0.607, 7.69], [5.41, 1.975, 0.036], [7.277, 8.298, 9.864], [10.064, 1.472, 2.405], [12.203, 6.907, 9.501], [1.357, 2.595, 8.156], [2.569, 1.145, 2.953], [1.448, 9.881, 10.25], [12.036, 10.378, 12.449], [10.809, 10.104, 5.58], [0.868, 5.861, 5.822], [2.53, 5.268, 4.202], [11.425, 11.756, 4.02], [12.27, 5.189, 12.849], [10.879, 3.506, 10.176], [7.892, 10.443, 3.707], [6.045, 2.335, 7.386], [0.901, 9.082, 3.722], [2.911, 11.663, 0.439], [6.567, 10.91, 5.57], [4.213, 10.613, 2.127], [4.762, 5.795, 6.69], [9.476, 3.334, 12.116], [3.52, 6.772, 2.684], [12.902, 4.098, 7.067], [9.717, 4.341, 8.356], [8.187, 9.74, 11.431], [11.233, 10.52, 9.015], [8.534, 6.439, 10.483], [6.988, 11.706, 11.678], [0.36, 7.195, 0.308], [6.131, 6.456, 12.826], [0.175, 11.069, 2.755], [12.635, 7.56, 2.508], [4.456, 12.764, 3.085], [9.853, 11.278, 7.378], [4.36, 0.824, 6.727], [8.43, 6.562, 4.82], [7.426, 8.404, 0.301], [2.639, 4.439, 12.902], [0.997, 2.022, 4.432], [3.237, 8.952, 3.488], [1.153, 11.386, 11.956], [3.658, 0.541, 12.164], [10.264, 10.845, 11.088], [11.755, 1.068, 4.079], [4.048, 0.063, 9.942], [1.191, 11.145, 6.611], [7.68, 5.563, 2.86], [7.781, 0.581, 10.53], [7.416, 11.979, 0.971], [10.498, 8.418, 2.403], [12.378, 5.754, 3.983], [7.682, 0.758, 8.177], [5.609, 12.911, 5.037], [1.336, 0.736, 11.541], [0.027, 1.471, 0.323], [7.54, 11.454, 7.604], [0.422, 11.424, 8.773], [0.024, 9.273, 5.925], [6.277, 3.777, 5.395], [9.395, 3.855, 2.649], [10.201, 1.665, 5.684], [9.332, 8.727, 4.37], [0.779, 4.033, 3.229], [9.278, 12.096, 2.441], [6.503, 10.001, 1.826], [2.559, 2.197, 6.236], [4.478, 3.772, 1.114], [9.983, 6.647, 8.676], [8.163, 7.89, 7.79], [10.634, 1.457, 0.11], [2.591, 6.695, 0.51], [12.863, 8.421, 11.318], [7.239, 2.577, 11.614], [5.497, 5.674, 1.998], [1.227, 12.821, 1.629], [6.168, 0.756, 1.834]]}}, "run_times": ["melt and quenches on learned NEPs in LAMMPS, and an anneal on PET-MAD-S 1.6, 6 runs (123 atoms): 5,566 to 6,743 s each on 4 vCPUs (AMD EPYC).", "r²SCAN+rVV10 relaxation in VASP, 6 runs (123 atoms): 261 to 683 s each on 16 vCPUs (AMD EPYC, Intel Xeon).", "r²SCAN response to a field in VASP, with no result, 3 runs: 70 to 120 s each on 16 vCPUs (AMD EPYC).", "r²SCAN+rVV10 elastic constants in VASP, 6 runs (123 atoms): 576 to 2,217 s each on 16 vCPUs (AMD EPYC, Intel Xeon).", "HSE06 levels in VASP, 4 runs (123 atoms): 368 to 613 s each on 16 vCPUs (AMD EPYC).", "r²SCAN optical spectrum in VASP, 4 runs (123 atoms): 284 to 437 s each on 16 vCPUs (AMD EPYC, Intel Xeon).", "r²SCAN response to a field in VASP (123 atoms): 2,533 s on 16 vCPUs (AMD EPYC).", "r²SCAN response to a field in VASP (again, by damped steps, as the Born charges had missed their sum rule) (123 atoms): 6,319 s on 16 vCPUs (AMD EPYC).", "r²SCAN+rVV10 force constants in VASP (123 atoms): 532 s on 16 vCPUs (AMD EPYC)."]}